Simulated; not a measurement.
{"formula": "Mg2RhBi", "space_group": "P4/mmm", "property": "optical response and colour of a metal", "method": {"name": "r²SCAN", "program": "dft", "known_error": "In our tests on 21 metals, its reflectance near 633 nm missed the measured one by 4 percentage points in the median, but by 19 to 28 in copper, TiN and AuAl₂, and in an earlier test by 38 in VN."}, "notes": ["The spectrum is that of independent particles, without local fields or spin–orbit coupling. The free electrons' damping isn't calculated, but taken as 0.1 eV. The transitions between bands are smeared by 0.1 eV, and their lifetimes, which would smooth peaks and dips, are left out.", "A reflectance is a flat surface's at normal incidence, and the colour is that of its mirror reflection in daylight. They and ε are means over polarisations. The film is free-standing and has that mean ε, and the sunlight is AM1.5G. The sphere is far smaller than the wavelength, and a value for a range is a mean over photon energy.", "The lowest plasmon is taken as the first energy at which ε₁ rises through zero with an ε₂ under 2, or under 5 if that zero is sharp. The strongest peak of energy loss can lie far higher. Over 8 eV ε₁ often grazes zero, so the plasmon can be many eV wide, and another zero could have counted. Its energy hasn't been tested against measurement."], "structure": {"cell": {"a": 3.228, "c": 7.847}, "sites": [["Mg", "2g", 0, 0, 0.1824], ["Rh", "1c", 0.5, 0.5, 0], ["Bi", "1d", 0.5, 0.5, 0.5]], "relaxed_in": "r²SCAN", "starting_structure": "a calculated one from the Alexandria database"}, "values": {"unscreened_plasma_energy_of_free_electrons_eV": 7.24, "least_unscreened_plasma_energy_over_polarisations_eV": 5.77, "polarisation_of_plasmon_and_onset": "across c", "lowest_plasmon_eV": 12.63, "interband_onset_eV": null, "reflectance_percent": {"450 nm": 60, "550 nm": 64, "633 nm": 71, "650 nm": 73}, "permittivity_at_633_nm": {"ε1": -12, "ε2": 11}, "interband_ε2": {"0.5 eV": 62, "0.75 eV": 38, "1 eV": 22, "1.25 eV": 17, "1.5 eV": 16, "2 eV": 11, "3 eV": 7.1, "5 eV": 5.8}, "plasmonic_quality_−ε1/ε2_at_633_nm": 1.1, "colour_CIELAB": {"L*": 85, "a*": 3, "b*": 5, "C*": 5}, "sunlight_absorbed_by_an_opaque_piece_percent": 25, "daylight_through_a_10_nm_film_percent": 33, "width_of_hyperbolic_range_eV": 0.0, "absorption_of_a_small_sphere_in_water_um2_per_um3": {"400 to 700 nm": 23, "700 to 1350 nm": 3.1}, "mean_interband_ε2_from_800_to_2500_nm": 28}, "ground_state": {"method": "r²SCAN", "program": "dft", "energy_above_hull_meV_per_atom": 94, "magnetic_order": "none"}, "notes_on_the_results": {"notes": ["The free electrons' plasma energy is 7.24 eV (7.9 across c and 5.8 along c). The plasmon is given for light polarised across c, where the crystal conducts best. With the transitions between bands, the lowest plasmon lies at 12.63 eV, where that polarisation's ε₁ rises through zero and ε₂, with the free electrons' part, is 0.96.", "Up to 8 eV, the mean ε₂ of the transitions between bands has a local peak of 9.0 at 4.3 eV. For light polarised across c, the ε₂ of the transitions between bands is already over 1 at 0.3 eV, the lowest energy that is looked at, so no onset is given. A clear window, in which it stays under 1 just above the plasmon, is looked for only where the plasmon lies under 5 eV.", "At 633 nm, depending on the polarisation, it reflects 69% across c and 76% along c, a contrast of 7 points.", "Between 0.5 and 5 eV, a small sphere of it in water absorbs with its most prominent peak at 3.88 eV, where its cross-section for each volume is 56 μm² per μm³ and ε is −1.9 + 7.0i for the polarisation that absorbs most. By 5 eV that cross-section has risen further, to 93. The sphere's plasmon needs ε₁ near −3.5 and a small ε₂."]}, "run_times": {"this_property": ["r²SCAN single point with independent-particle optics (4 atoms, 726 k-points, 363-point k-mesh for the optics, 57 bands, k·p interpolation between the k-points): 30 s on 4 vCPUs (AMD EPYC)."]}}